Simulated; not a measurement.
{"formula": "Rb3Cu2PdCl9", "space_group": "P-3m1", "property": "magnetic ground state among collinear orders", "method": {"name": "r²SCAN+U (U = 3 eV on Cu)", "program": "dft", "known_error": "It can choose the wrong order, or give one to a crystal that really has none, and on three antiferromagnets of divalent Cu in our tests, r²SCAN with a U made the strongest coupling 1.3 to 1.9 times the measured one. Its competing phases and elements may have used any of our builds. Put on one zero, their energies agreed within 0.13 meV per atom in nine of ten, but about one magnetic run in fifty ended in another state."}, "notes": ["The moments are spins alone, and a site's is that within a sphere whose radius is about 0.4 of its atom's shortest bond.", "A label such as Cl1 counts that element's sites, in the structure's order.", "The polarisation is averaged over about 0.1 eV, and is negative since it favours the spin of the negative moments."], "caution": "Some of these results are doubtful; see the notes after them.", "structure": {"cell": {"a": 6.932, "c": 8.454}, "sites": [["Rb", "1a", 0, 0, 0], ["Rb", "2d", "1/3", "2/3", 0.3266], ["Cu", "2d", "1/3", "2/3", 0.8424], ["Pd", "1b", 0, 0, 0.5], ["Cl", "3e", 0.5, 0, 0], ["Cl", "6i", 0.1655, 0.8345, 0.6648]], "relaxed_in": "r²SCAN+U (U = 3 eV on Cu)", "starting_structure": "a calculated one from the Alexandria database"}, "values": {"magnetic_order": "ferrimagnetic", "kind_of_order_is_decided_in_this_method": true, "net_moment_μB_per_formula_unit": 0.02, "magnetisation_T": 0.001, "site_moments_μB": {"Cu": 0.16, "Pd": -0.33, "Cl1": 0.04}, "spin_polarisation_at_fermi_level_percent": -81, "list_of_orders": [{"order": "the ground state's order (spins opposed in all of the Cu–Pd pairs at 4.94 Å)", "energy_meV_per_magnetic_atom": 0}, {"order": "no moments", "energy_meV_per_magnetic_atom": 17.0}]}, "ground_state": {"method": "r²SCAN+U", "program": "dft", "energy_above_hull_meV_per_atom": 16}, "notes_on_the_results": {"notes": ["By their coarse meshes of k-points, the list's energies can be several meV off.", "The pairs that Cl bridges at over 140° are Cu–Cl–Cu at 4.81 Å (180°), all parallel; and Cu–Cl–Pd at 4.94 Å (178°), all opposed. The sites' moments are largely cancelled by an opposed spin that is spread over the other atoms and between them.", "This is the lowest state found from ten collinear starts. The list's distances and energies, per Pd, are from rougher runs with fewer k-points, on the structure relaxed from parallel spins. Some spins of a parallel start turned over by themselves, so there is no relaxed parallel state to compare with.", "The spin of the positive moments has a gap of 0.14 eV, with the Fermi level within 0.05 eV of its upper edge.", "The crystal comes out as a metal with its U, which suits insulators: a U favours moments, and an order of charges or orbitals that would open a gap can be missed."]}}